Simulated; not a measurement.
{"step": "TaI* → Ta* + I*", "face": "Al₃Ta(110)", "about": "Part of a network of reactions for the thermal atomic layer deposition of Al3Ta on itself. The slab was cut from the crystal at rev-vdW-DF2's lattice (a = 3.846, c = 8.550 Å), and is 8.1 Å thick, with its lowest 57% of atoms held and Al outermost. In rev-vdW-DF2 it had the lowest surface energy of 23 endings of 9 low-index faces that aren't polar, each in its smallest cell, at chemical potentials midway between those of the film's equilibria with its two neighbouring solids. In rev-vdW-DF2's tests of this slab with Cl, CO and an adatom, a finer k-mesh than the energies' moved an energy of adsorption by up to 0.01 eV (0.7%), a wider cell (where the site was the same) by 0.01 eV (0.6%), and more held layers by 0.04 eV (2.3%), where the percentages are of those energies' mean size.", "method": "Plane-wave PAW DFT in our DFT code. rev-vdW-DF2 made the structures and vibrations, from starts that learned potentials proposed, and r²SCAN+rVV10, optB88-vdW and RPBE are single points on those structures. optB88-vdW is close kin to rev-vdW-DF2, so their agreement shows little, and RPBE has no dispersion, so it binds large fragments too weakly. A star marks what is adsorbed. Each fragment is alone in its cell on a clean face, where a film that grows is crowded and rough. Energies are electronic, with no zero-point energy unless they say so. The slab is Al66Ta18, with its lowest 48 atoms held, in a cell of 1.40 nm² by 25 Å, with a dipole correction. Its k-mesh is 2×2 shifted for structures and 3×3 for energies, which are extrapolated from a Gaussian smearing of 0.2 eV. Each energy had a search for lower electronic states. rev-vdW-DF2's also tested for a magnet, and the other methods have spin only where it found one. Wavenumbers are with the slab held still, so by the reduced mass the stretch of a bond to one of its atoms is too low, by up to about half where that atom is much the lighter. Reactants and products are each at their lowest found, and apart, from runs that aren't among those timed here. Atoms count as bonded within 1.22 times the sum of their covalent radii plus 0.1 Å, and hollows of different stacking aren't told apart.", "search": "The learned potential PET-MAD began 18 scans and 40 guesses with the bonds half made, and refined the lowest, which it also tried at 24 other places. Another learned potential climbed from 32 copies of the lowest tops. DFT tried 2 of the lowest paths, and a lower one may exist. Moves between sites and conformers are taken to be faster than the step. One calculator jumped between all these structures, which is the likely cause of any warning on its trajectory's energy.", "known_errors": ["Against 15 barriers of small molecules on Ru, Rh, Ir and NiAl, derived from measurements (three are those of functionals that match molecular beams, one of them RPBE), the mean absolute error was 0.41 eV (46% of the mean size) in rev-vdW-DF2, 0.50 (55%) in r²SCAN+rVV10, 0.35 (39%) in optB88-vdW and 0.16 (18%) in RPBE. On average rev-vdW-DF2 put the 7 from the gas 0.56 eV (77%) too low, the 5 splittings on the surface 0.29 eV (31%) too low and the 3 recombinations 0.28 eV (22%) too high. In rev-vdW-DF2, 29 differences between them of over 0.2 eV (0.87 on average) were 58% off, and 86% had the right sign. So rev-vdW-DF2 missed our pass mark (0.2 eV and 25%, with differences under 50% off and 85% right in sign). RPBE met it. Trends between faces are barely tested. No measured case had a halogen, a precursor or a large ligand, or was on Mo or a silicide.", "In all 26 whole reactions that were checked against tabulated enthalpies (of metal halides, carbonyls and RuO₄), all four methods put the way from the gaseous precursor to the film too far uphill, by a mean 1.6 to 1.9 eV a molecule (47% to 57% of the mean size). Their spread doesn't show this error, and how it's shared among the steps is unknown.", "A random 162 steps were searched again on PET-MAD alone, about three times as hard and from another seed. In rev-vdW-DF2 its top was over 0.1 eV lower (about 14% of a typical barrier) in 24, and that much higher in 11. Only 10 of the lower ones were converged saddles that lead to the products, and those were at most 0.5 eV lower.", "As a test of the program alone, VASP made r²SCAN+rVV10 single points on the same structures for 1099 steps of smaller fragments without spin. Its barriers differed from our DFT code's by a mean 0.004 eV (0.6% of their mean size), and by at most 0.03."], "outcome": "The top is a saddle that was converged on DFT's forces, with a negative curvature along its mode. DFT relaxations from its two sides gave the structures before and after it. Those could stop at 0.05 eV/Å, so either may be a shelf and no true minimum.", "top_above_the_reactants_eV": {"rev-vdW-DF2": 0.85, "r²SCAN+rVV10": 0.98, "optB88-vdW": 0.82, "RPBE": 0.81, "range": "0.17 eV, 20% of their mean size (0.16 eV without RPBE)"}, "reaction_energy_eV": {"rev-vdW-DF2": 0.67, "r²SCAN+rVV10": 0.79, "optB88-vdW": 0.66, "RPBE": 0.63, "range": "0.16 eV, 23% of their mean size (0.13 eV without RPBE)", "signs": "agree"}, "rates": {"about": "By transition-state theory, at kT/h over the highest in free energy of the top and the two sides, with no tunnelling, diffusion or count of equivalent paths. Where two fragments meet, a constant is per site, and is to be multiplied by both coverages. The adsorbate's atoms vibrate harmonically on a rigid slab, with imaginary modes and those under 50 cm⁻¹ raised to that, which understates the entropy of what is loosely bound.", "°C": [200, 300, 400], "forward": {"rev-vdW-DF2_zero_point_change_to_the_top_eV": -0.01, "rev-vdW-DF2_prefactor_over_the_top_at_300_°C_per_s": "1.5e+12", "log10_rate_constant_per_s": {"rev-vdW-DF2": [3.2, 4.7, 5.8], "r²SCAN+rVV10": [1.8, 3.6, 4.9], "optB88-vdW": [3.5, 5.0, 6.1], "RPBE": [3.6, 5.1, 6.2], "range": [1.8, 1.5, 1.3], "range_without_RPBE": [1.7, 1.4, 1.2]}}, "backward": {"rev-vdW-DF2_zero_point_change_to_the_top_eV": 0.0, "rev-vdW-DF2_prefactor_over_the_top_at_300_°C_per_s": "1.4e+12", "log10_rate_constant_per_s": {"rev-vdW-DF2": [10.2, 10.5, 10.8], "r²SCAN+rVV10": [10.2, 10.5, 10.8], "optB88-vdW": [10.4, 10.7, 10.9], "RPBE": [10.3, 10.6, 10.9], "range": [0.2, 0.2, 0.1], "range_without_RPBE": [0.2, 0.2, 0.1]}}}, "in_rev-vdW-DF2": {"apart": {"TaI*": "Ta to 5 Al and 1 Ta", "Ta*": "Ta to 6 Al and 1 Ta", "I*": "I to 2 Al"}, "along_the_path": {"before": {"eV_against_the_top_on_the_structures_mesh": -0.85, "parting_Ta1–I2_Å": 2.72, "bonded": "Ta to 5 Al and 1 Ta"}, "top": {"eV_against_the_top_on_the_structures_mesh": 0.0, "parting_Ta1–I2_Å": 5.01, "bonded": "Ta to 5 Al and 1 Ta; I to 1 Al"}, "after": {"eV_against_the_top_on_the_structures_mesh": -0.14, "parting_Ta1–I2_Å": 6.09, "bonded": "Ta to 5 Al and 1 Ta; I to 2 Al"}}, "at_the_top": {"bonds_to_the_slab_Å": {"Ta1–Ta(s)": [2.5], "Ta1–Al(s)": [2.74, 2.75, 2.75, 2.75, 3.42], "I2–Al(s)": [2.62]}, "bader_charge_e": -1.11, "bader_charges_e": {"Ta1": -0.4, "I2": -0.71}, "work_function_eV": {"clean": 4.01, "with_it": 4.54}, "d_band_centre_of_the_bonded_atoms_when_clean_eV": 0.47, "largest_move_of_a_slab_atom_Å": 0.22, "wavenumbers_cm-1": "17i 25 71 105 116 154", "structure_Å": "Ta1 0.00 0.00 1.09; I2 -4.17 2.17 2.82; Ta(s) 0.02 -0.01 -1.41; Al(s) -2.69 0.03 -1.01; Al(s) 1.37 -2.21 0.20; Al(s) -1.31 2.23 0.15; Al(s) -1.34 -2.22 0.19; Al(s) 1.38 2.20 0.20; Al(s) -4.06 2.15 0.21"}}, "run_times": ["a search for a fragment's poses with the learned potential PET-MAD (86 atoms): 118 s on 16 vCPUs (AMD EPYC).", "a search for a step's saddles with the learned potential PET-MAD (86 atoms): 592 s on 16 vCPUs (Intel Xeon).", "rev-vdW-DF2 search for a saddle and its ends in our DFT code, with the learned potential PET-MAD choosing the steps, 2 runs (86 atoms): 586 to 684 s each on 16 vCPUs (AMD EPYC, Intel Xeon).", "rev-vdW-DF2 relaxation of a slab in our DFT code (84 atoms): 35 s on 16 vCPUs (AMD EPYC).", "rev-vdW-DF2 single point on a slab in our DFT code, with a search for lower electronic states, 3 runs (84 to 86 atoms): 18 to 1,251 s each on 16 vCPUs (AMD EPYC, Intel Xeon).", "r²SCAN+rVV10 single point on a slab in our DFT code, with a search for lower electronic states, 2 runs (84 to 86 atoms): 126 to 129 s each on 16 vCPUs (AMD EPYC).", "optB88-vdW single point on a slab in our DFT code, with a search for lower electronic states, 2 runs (84 to 86 atoms): 29 to 45 s each on 16 vCPUs (AMD EPYC).", "RPBE single point on a slab in our DFT code, with a search for lower electronic states, 2 runs (84 to 86 atoms): 28 to 39 s each on 16 vCPUs (AMD EPYC).", "searches for saddles and their ends with a learned potential, and not DFT (86 atoms): 22 s on one shared H100.", "rev-vdW-DF2 force constants of an adsorbate by finite differences in our DFT code (86 atoms): 992 s on 16 vCPUs (Intel Xeon)."]}